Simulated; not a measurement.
{"material": "amorphous Si₆₇P₂₃Al₁₀ oxide", "nominal_atomic_percent": {"Al": 3.26, "O": 67.37, "P": 7.5, "Si": 21.86}, "how_its_cells_were_made": "The learned potential PET-MAD-S 1.6 cooled 6 melts of about 100 atoms (starting temperature 4200 to 4400 K) at 92 to 97 K/ps, with its pressure corrected to DFT's, to 45% of their starting temperature, and then to 300 K in a few ps. VASP, in r²SCAN+rVV10 without spin, then relaxed each glass's atoms and volume at 0 K. Springs kept the hot anions from pairing. So fast a quench leaves more disorder than a real glass has, and the composition may really crystallise or unmix.", "cell": "Number 5 of 6. One cell's values scatter about the glass's.", "atoms_in_the_cell": {"Al": 2, "O": 67, "P": 8, "Si": 22}, "structure": {"method": "A learned potential's quench, last relaxed in r²SCAN+rVV10 by our DFT code.", "cubic_cell_side_angstrom": 11.332, "positions_angstrom": {"Al": [[4.5, 0.09, 11.28], [1.24, 1.71, 5.67]], "O": [[4.61, 5.42, 6.27], [4.86, 10.43, 9.93], [10.74, 5.87, 9.42], [8.44, 7.07, 9.89], [2.35, 11.01, 8.26], [1.15, 4.68, 0.4], [7.4, 1.02, 1.24], [8.4, 1.17, 4.9], [1.88, 9.64, 3.52], [2.73, 6.38, 10.7], [4.03, 3.65, 3.89], [9.1, 5.47, 3.01], [6.41, 4.16, 5.02], [6.14, 2.98, 2.63], [6.48, 6.67, 5.07], [7.11, 3.51, 0.23], [4.33, 0.72, 6.96], [8.33, 9.82, 4.75], [5.98, 8.03, 9.2], [6.33, 11.26, 5.83], [0.05, 6.45, 2.16], [5.32, 9.75, 7.41], [8.25, 10.42, 9.71], [1.74, 2.89, 4.42], [9.44, 1.32, 9.4], [4.95, 1.78, 11.33], [2.9, 0.24, 0.6], [10.64, 9.44, 5.92], [4.13, 10.16, 5.26], [1.0, 0.49, 2.36], [9.09, 7.65, 1.54], [1.92, 0.16, 5.35], [6.9, 7.77, 2.95], [10.7, 8.22, 10.5], [3.49, 0.35, 3.22], [6.42, 5.62, 10.26], [0.28, 5.11, 7.12], [8.91, 2.53, 7.08], [1.56, 9.62, 10.31], [3.49, 1.79, 9.24], [2.65, 2.54, 2.1], [7.81, 9.9, 1.63], [10.57, 10.86, 10.69], [4.51, 7.78, 3.74], [10.89, 1.52, 5.71], [10.56, 10.27, 3.46], [6.66, 11.28, 3.34], [0.97, 8.88, 7.84], [5.56, 3.39, 9.39], [8.21, 3.71, 9.3], [2.01, 2.12, 7.15], [1.53, 4.57, 9.29], [3.42, 8.62, 8.72], [9.53, 3.5, 4.66], [2.12, 4.83, 2.84], [10.75, 3.45, 8.85], [3.33, 3.89, 10.82], [8.71, 2.96, 2.21], [9.93, 7.78, 4.01], [9.88, 8.0, 7.98], [7.09, 5.38, 7.17], [6.7, 7.84, 0.33], [0.37, 9.44, 1.3], [5.49, 10.69, 1.24], [11.08, 3.87, 2.47], [5.62, 5.6, 2.97], [10.32, 10.64, 8.22]], "P": [[0.15, 4.8, 8.53], [4.98, 10.79, 6.38], [6.81, 11.05, 1.82], [2.26, 5.01, 10.64], [2.62, 3.45, 3.36], [9.53, 11.09, 9.51], [5.74, 7.01, 3.73], [6.07, 5.39, 6.11]], "Si": [[4.91, 9.19, 8.94], [7.52, 11.21, 4.73], [0.14, 9.52, 11.05], [4.34, 2.73, 10.2], [5.59, 4.11, 3.64], [7.59, 8.24, 1.57], [0.75, 5.01, 1.93], [9.89, 6.85, 2.7], [9.93, 7.29, 9.43], [9.86, 9.3, 4.54], [2.54, 0.88, 2.0], [10.78, 9.23, 7.48], [9.47, 2.19, 5.6], [7.29, 2.66, 1.54], [2.96, 1.12, 7.89], [9.59, 3.93, 3.13], [6.87, 7.15, 10.19], [2.83, 10.69, 4.34], [6.85, 4.09, 10.06], [0.63, 10.26, 2.66], [9.29, 2.76, 8.62], [2.1, 9.52, 8.8]]}}, "density": {"method": "The volume that VASP's r²SCAN+rVV10 gave after the learned potential's quench.", "known_error": "It was 4% from the measured density (root mean square) in 45 oxide glasses and dense films.", "g_per_cm3": 2.27}, "thermal_conductivity": {"method": "Calculated by the harmonic theory of Allen and Feldman, in r²SCAN+rVV10 without spin, by our plane-wave PAW DFT code. That relaxed the cell's atoms again at its volume, to 0.003 eV/Å, and found its force constants by perturbation theory, at 500 eV and Γ. They were interpolated to 4×4×4 wavevectors, with the long-ranged forces of the Born charges. A mode's diffusivity sums its couplings to the others by the heat flux, and we gave that sum's delta function a Gaussian's standard deviation of 1.5 meV, which is four spacings of the lower half of the modes. The modes have Bose–Einstein statistics, and the structure is frozen at every temperature. Anharmonicity, the long free paths of sound waves, any electrons' heat and a film's interfaces are left out.", "known_error": "It usually reads low, and it failed its check on films. For about 55 bulk oxide glasses at room temperature, it gave a median 0.8 of the measured value, and 0.65 to 1.1 for eight in ten. About a quarter of those were measured as diffusivities, which we multiplied by our own heat capacities. For 19 oxide and nitride films the median was 0.8 too, but that range was 0.5 to 1.6, and it predicted the changes between one laboratory's films no better than assuming none. In–Zn and In–Ga–Zn oxides read 0.45 to 0.75, and no oxide of Hf or Zr could be checked. Other temperatures are nearly unchecked, and the cold values can be much lower still, as Si₃N₄'s was at 100 K.", "at_300_k_w_per_m_k": 0.848, "along_x_y_and_z_at_300_k_w_per_m_k": [0.893, 0.827, 0.822], "by_temperature_w_per_m_k": {"100 K": 0.431, "150 K": 0.592, "200 K": 0.704, "250 K": 0.786, "300 K": 0.848, "400 K": 0.933, "500 K": 0.987, "600 K": 1.02}}, "dielectric_response": {"method": "Perturbation theory in r²SCAN+rVV10 by our DFT code, on a shifted 2×2×2 mesh, with the ions' part from the harmonic modes at Γ. One soft mode can dominate that part in a cell.", "known_error": "These weren't themselves checked against measurements. In 356 oxide cells both constants were a median 2% above those of a method in VASP, whose static constant erred by about 25% against measured oxides. That one was 1.6 to 1.8 times too high for five of nine films with much La or Zr, and only 0.4 to 0.6 of the four highest measured constants, those of Nb₂O₅, SrTa₂O₆, LaLuO₃ and a bismuth borate.", "electronic_dielectric_constant": 2.18, "static_dielectric_constant": 4.15, "mean_born_charges_e": {"Al": 2.7, "O": -1.57, "P": 3.43, "Si": 3.3}}, "run_times": ["r²SCAN+rVV10 relaxation, perturbation theory with a field and Allen–Feldman sums in our DFT code (99 atoms): 406 s on 16 vCPUs (AMD EPYC)."]}